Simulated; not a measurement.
{"title": "Diffusion of Mg through RuTi, by Ru vacancies", "series": ["Guests in RuTi, on the Ru site", "Mg in intermetallic compounds, on a host atom's site"], "method": "Plane-wave PAW DFT in our DFT code, in a neutral periodic cell of the ideal crystal, of fixed size, at 0 K, with no zero-point energy or spin–orbit coupling. The learned potential PET-OMat-S 1.0 proposed starting structures, and gives none of the values. r²SCAN relaxed them with quicker settings: a 2×2×2 k-mesh, a smearing of 0.2 eV, coarser grids, larger cores for a host's late metals, and plane waves that fade out around 390 eV. r²SCAN's energies are single points at those structures, on a 5×5×5 mesh (interpolated from a coarser one) with that cutoff at 450 eV and a search for lower electronic and magnetic states, and are extrapolated from a smearing of 0.1 eV to none. PBEsol, RPBE and optB86b-vdW gave single points on the coarse mesh, with spin only where r²SCAN has moments and with those structures stretched to each one's own lattice, and take r²SCAN's correction for the mesh.", "search": "The potential found 9 forms and tried 46 paths between them. r²SCAN then made 11 relaxations, screened the saddles that could matter by single points, and made 4 climbing-image elastic bands, from bent starts. No saddle's vibrations were calculated. The search allows one vacancy, within 5.6 Å of the guest, and at most one host atom on a wrong site, so it leaves out clusters of vacancies. This is diffusion through the perfect lattice, while in a real film grain boundaries are often much faster.", "definitions": "The migration barrier is the highest saddle of the lowest path found on which the guest can travel without end, over the defect's lowest form. The pair has to travel as a whole, so the vacancy must also get round the guest, or leave it and come back. A binding energy is positive where the two attract. The activation energies are the highest saddle over the lone guest on its site, with and without the cost of making the vacancy, and hold at low temperature while few guests are paired. But where a vacancy costs less than the binding energy, most guests on these sites are paired in equilibrium, so the one with equilibrium vacancies counts from the pair, and equals the migration barrier. Clusters aren't allowed for. A guest that prefers another sort of site has to pay that difference too. A removed host atom goes to a reservoir at either of two limits. Each is where the host meets that pure element (hexagonal close-packed Ru; hexagonal close-packed Ti) or, if that comes first, where the other element's vacancies cost nothing. Each method has its own limits, which are named as in r²SCAN. These are outer bounds, which ignore antisites, the host's other compounds and any that the guest would form. A relaxation volume is by how much the defect would swell a free crystal, and directions are on the conventional cell's three axes.", "known_errors": "Against measurements, the main method's activation energies with equilibrium vacancies, taken at a pure element's chemical potential or midway between the two and not at these records' narrower limits, were 51% off on average (2.25 eV, and at worst 101% too high, for Mo in MoSi₂) for 10 cases in TiC, ZrC, NbC, NiAl, MoSi₂, TiSi₂, CoSi₂ and TiN, and 9 were too high. That misses our mark for the values. The other functionals erred alike. The cell's size and the search's limits explain a part. The rest, which wasn't tested, is probably that real samples are off stoichiometry, and diffuse by clusters of defects or along boundaries. So diffusion in a real film may be many decades faster. The barrier wasn't checked apart from the other terms. In tests, a final mesh 1.6 times as dense moved 9 barriers by 0.01 eV on average (0.4% of their size, and 0.03 eV at most), and 21 vacancies' formation energies by 0.03 eV on average (1.4% of their size, and 0.13 eV at most). Cells of twice the size moved 14 barriers by 0.09 eV on average (3.0% of their size, and 0.39 eV at most), and 12 vacancies' formation energies by 0.07 eV on average (2.3% of their size, and 0.29 eV at most). VASP in our DFT code's place moved 7 barriers by 0.01 eV on average (0.3% of their size, and 0.02 eV at most), and 4 vacancies' formation energies by 0.01 eV on average (0.3% of their size, and 0.02 eV at most). The search can miss a lower path or form. Of 53 routes that a test searched again, twice as hard and with other potentials, 4 ended with a saddle or a resting form over 0.1 eV lower, and 2 with one that much higher, by up to 23% of the barrier. Binding energies are less sure in proportion. The denser mesh moved 7 of them by 0.03 eV on average (9% of their size, and 0.06 eV at most), and the larger cells moved 10 by 0.04 eV (10%, and 0.14 eV at most).", "doubts": ["Some of these results are doubtful; see the notes after them."], "host": {"name": "RuTi", "structure": "CsCl type", "space_group": "Pm-3m (221)", "r²SCAN lattice constants, Å": [3.066, 3.066, 3.066], "r²SCAN bulk modulus, GPa": 229, "supercell": "108 sites, at least 13.01 Å from their images", "formation energy, eV per atom": {"r²SCAN": -0.85, "PBEsol": -0.75, "RPBE": -0.74, "optB86b-vdW": -0.76}, "r²SCAN mean Bader charges, e": {"Ru": -1.45, "Ti": 1.45}, "r²SCAN chemical potentials, in eV from the pure elements'": {"Ru-rich": {"Ru": 0.0, "Ti": -1.7}, "Ti-rich": {"Ru": -1.7, "Ti": 0.0}}}, "values": {"migration barrier, eV": {"r²SCAN": 4.31, "PBEsol": 4.16, "RPBE": 3.92, "optB86b-vdW": 4.06}, "vacancy's formation energy, eV": {"against pure Ru": {"r²SCAN": 2.89, "PBEsol": 2.72, "RPBE": 2.51, "optB86b-vdW": 2.67}, "Ru-rich": {"r²SCAN": 2.89, "PBEsol": 2.72, "RPBE": 2.51, "optB86b-vdW": 2.67}, "Ti-rich": {"r²SCAN": 1.19, "PBEsol": 1.21, "RPBE": 1.03, "optB86b-vdW": 1.14}}, "activation energy with equilibrium vacancies, eV": {"Ru-rich": {"r²SCAN": 7.12, "PBEsol": 6.81, "RPBE": 6.37, "optB86b-vdW": 6.66}, "Ti-rich": {"r²SCAN": 5.43, "PBEsol": 5.3, "RPBE": 4.89, "optB86b-vdW": 5.13}}, "binding energy of the lowest pair, eV": {"r²SCAN": 0.08, "PBEsol": 0.07, "RPBE": 0.06, "optB86b-vdW": 0.06}, "activation energy at a fixed concentration of vacancies, eV": {"r²SCAN": 4.23, "PBEsol": 4.09, "RPBE": 3.86, "optB86b-vdW": 3.99}, "r²SCAN binding energy of a pair 5.31 Å apart, eV": 0.08, "the path's highest hop that moves the guest": {"in which": "the guest moves 3.17 Å", "its top over the lowest pair, eV": {"r²SCAN": 3.48, "PBEsol": 3.28, "RPBE": 3.18, "optB86b-vdW": 3.26}}, "directions": "That barrier is for travel in all three dimensions.", "agreement": "r²SCAN, PBEsol, RPBE and optB86b-vdW put the migration barrier from 3.92 to 4.31 eV, a spread of 9% of r²SCAN's value."}, "rates": {"about": "Each is log₁₀ of a rate in s⁻¹, as ν exp(−E/kT) with that functional's energy. ν is 4.6 THz, the frequency in a sine-shaped well of the limiting hop's r²SCAN height, length and mass. That leaves out the entropy and the number of equivalent hops, which can add two or more decades, and an error of 0.1 eV is 0.75 decades at 400 °C.", "one pair's passages over the highest saddle": {"100 °C": {"r²SCAN": -45.6, "PBEsol": -43.5, "RPBE": -40.3, "optB86b-vdW": -42.1}, "400 °C": {"r²SCAN": -19.6, "PBEsol": -18.5, "RPBE": -16.7, "optB86b-vdW": -17.7}, "800 °C": {"r²SCAN": -7.6, "PBEsol": -6.9, "RPBE": -5.8, "optB86b-vdW": -6.4}}}, "the lowest form, in r²SCAN": {"form": "The guest is on a site of Ru, 0.03 Å from its centre. Empty site: Ru (5.3 Å from the guest).", "guest's nearest atoms' distances, Å": {"Ti": [2.7, 2.7, 2.7, 2.72, 2.72, 2.72, 2.74, 2.76], "Ru": [3.03, 3.03, 3.03, 3.07, 3.07, 3.07]}, "guest's Bader charge, e": 1.51, "guest's Bader volume, Å³": 5.2, "guest's moment, μB": 0.0, "relaxation volume, Å³": 0.9, "atoms around the guest (x y z from it, Å)": "Ti -1.55 -1.58 1.55; Ti -1.55 1.55 -1.58; Ti 1.58 1.55 1.55; Ti 1.59 -1.59 1.54; Ti 1.59 1.54 -1.58; Ti -1.54 -1.59 -1.58; Ti 1.58 -1.58 -1.58; Ti -1.59 1.59 1.59; Ru 0.02 -0.02 3.03; Ru -3.03 -0.02 -0.02; Ru 0.02 3.03 -0.02; Ru 0.02 -0.02 -3.07; Ru 3.07 -0.02 -0.02; Ru 0.02 -3.07 -0.02"}, "the highest saddle, in r²SCAN": {"on a hop in which": "an atom of Ru moves 3.1 Å", "that atom's nearest atoms' distances, Å": {"Ti": [2.32, 2.32, 2.36, 2.36]}, "guest's nearest atoms' distances, Å": {"Ti": [2.7, 2.7, 2.73, 2.73, 2.74, 2.74, 2.75, 2.75], "Ru": [2.98, 3.05, 3.08, 3.08, 3.08, 3.32]}, "guest's Bader charge, e": 1.48, "guest's Bader volume, Å³": 5.5, "guest's moment, μB": 0.0, "relaxation volume, Å³": 6.6, "atoms around the guest (x y z from it, Å)": "Ti 1.51 -1.57 -1.59; Ti 1.51 1.58 -1.59; Ti -1.62 1.56 -1.55; Ti -1.62 -1.56 -1.55; Ti 1.53 -1.76 1.44; Ti 1.53 1.76 1.45; Ti -1.58 -1.55 1.63; Ti -1.58 1.55 1.63; Ru 2.98 0.00 0.00; Ru -0.06 0.00 -3.05; Ru -3.08 0.00 0.02; Ru -0.06 -3.08 -0.01; Ru -0.06 3.08 -0.01; Ru 1.50 0.00 2.97"}, "path": {"about": "Energies here are r²SCAN's with the quicker settings, over form A, which is the lowest with the final ones. These hops can be repeated without end, and each round advances the guest by 1.77 Å along [1 -1 -1] on average.", "forms": {"A": {"energy, eV": 0.0, "form": "The guest is on a site of Ru, 0.03 Å from its centre. Empty site: Ru (5.3 Å from the guest)."}, "B": {"energy, eV": 0.05, "form": "The guest is on a site of Ru, 0.02 Å from its centre. Empty site: Ru (4.3 Å from the guest)."}, "C": {"energy, eV": 0.43, "form": "The guest is on a site of Ru, 0.05 Å from its centre. Empty site: Ru (3.1 Å from the guest)."}}, "hops": [{"from": "B", "to": "C", "in which": "an atom of Ru moves 3.1 Å", "top, eV": 4.3}, {"from": "C", "to": "C", "in which": "the guest moves 3.17 Å", "top, eV": 3.46}, {"from": "C", "to": "B", "in which": "an atom of Ru moves 3.1 Å", "top, eV": 4.3}]}, "notes_on_the_results": {"doubts": ["A host atom's hop limits the path, and atoms can take wrong sites well under its top. Cycles with two host atoms on wrong sites weren't tried, so the barrier is an upper bound."]}, "run_times": ["r²SCAN relaxation of the perfect supercell, in our DFT code (108 atoms): 68 s on 16 vCPUs (AMD EPYC).", "r²SCAN single points at the full cutoff, on the fine mesh with a search for lower electronic states, and on the coarse mesh, in our DFT code, 2 runs (107 to 108 atoms): 961 to 1,206 s each on 16 vCPUs (AMD EPYC).", "single points in PBEsol, RPBE, optB86b-vdW, in our DFT code, 2 runs (107 to 108 atoms): 183 to 217 s each on 8 vCPUs (AMD EPYC).", "relaxations of a reference crystal or molecule in each functional, in our DFT code, 8 runs (2 atoms): 6 to 15 s each on 8 vCPUs (AMD EPYC).", "a search for forms and paths with the learned potential PET-OMat-S 1.0, which only proposes structures (107 atoms): 596 s on 8 vCPUs (AMD EPYC).", "a stretch of the search for the lowest path, which is many r²SCAN relaxations and elastic bands, in our DFT code (107 atoms): 157 s on one H100.", "r²SCAN single points at the full cutoff, on the fine mesh with a search for lower electronic states, and on the coarse mesh, in our DFT code, 5 runs (107 to 108 atoms): 39 to 50 s each on one H100.", "single points in PBEsol, RPBE, optB86b-vdW, in our DFT code, 2 runs (107 to 108 atoms): 14 to 26 s each on one H100.", "a search for single sites' forms with the learned potential PET-OMat-S 1.0, which only proposes structures, 2 runs (107 to 108 atoms): 46 to 382 s each on 4 vCPUs (AMD EPYC).", "r²SCAN relaxations of one site, in our DFT code, 2 runs (107 to 108 atoms): 60 to 90 s each on 8 vCPUs (AMD EPYC, AMD EPYC 9755)."]}